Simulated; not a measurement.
{"formula": "Ni4Cu", "space_group": "I4/m", "property": "magnetic ground state among collinear orders", "method": {"name": "r²SCAN", "program": "dft", "known_error": "On metals of V to Ni other than oxides and halides in our tests, it told rightly whether a magnet has a net moment or is an antiferromagnet in 82 of 96, made strong magnets' net moments 14% too large on average, and gave moments to 13 of 22 that have no magnetic order. Its competing phases and elements may have used any of our builds. Put on one zero, their energies agreed within 0.13 meV per atom in nine of ten, but about one magnetic run in fifty ended in another state."}, "notes": ["The moments are spins alone, and a site's is that within a sphere whose radius is about 0.4 of its atom's shortest bond.", "Moments that are too large can reverse the polarisation's sign, as they do in iron.", "In our tests r²SCAN made most magnetic metals' net moments too large, a few by over half. A weak moment can be several times too large, and even a large one may not be real."], "caution": "Some of these results are doubtful; see the notes after them.", "values": {"magnetic_order": "ferromagnetic", "kind_of_order_is_decided_in_this_method": true, "net_moment_μB_per_formula_unit": 2.61, "magnetisation_T": 0.57, "site_moments_μB": {"Ni": 0.72}, "spin_polarisation_at_fermi_level_percent": -68, "list_of_orders": [{"order": "parallel spins", "energy_meV_per_magnetic_atom": 0}, {"order": "spins opposed in none of the Ni–Ni pairs at 2.46 Å, half at 2.48 Å and 55% at 4.28 Å", "energy_meV_per_magnetic_atom": 51}, {"order": "spins opposed in 3/5 of the Ni–Ni pairs at 2.46 Å, 1/4 at 2.48 Å and 45% at 4.28 Å (0.3 to 0.6 μB on Ni)", "energy_meV_per_magnetic_atom": 63}, {"order": "spins opposed in 2/5 of the Ni–Ni pairs at 2.46 Å, 1/4 at 2.48 Å and 65% at 4.28 Å (0.5 μB on Ni)", "energy_meV_per_magnetic_atom": 68}]}, "structure": {"cell": {"a": 5.523, "c": 3.501}, "sites": [["Ni", "8h", 0.1978, 0.4005, 0], ["Cu", "2a", 0, 0, 0]], "relaxed_in": "r²SCAN", "starting_structure": "a calculated one from the Alexandria database"}, "ground_state": {"method": "r²SCAN", "program": "dft", "energy_above_hull_meV_per_atom": 35}, "notes_on_the_results": {"notes": ["By their coarse meshes of k-points, the list's energies can be several meV off.", "The polarisation is averaged over about 0.1 eV, and is negative since it favours the minority spin.", "This is the lowest state found from 11 collinear starts. The list's distances and energies, per Ni, are from rougher runs with fewer k-points, on the structure relaxed from parallel spins. With the two compared states relaxed and with the full k-points, the best other state lies 49 meV per Ni higher. The list leaves out further states, from +72 up."]}}